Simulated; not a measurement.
{"formula": "KNaRuF6", "space_group": "P-31c", "property": "orbital make-up of the electronic states", "method": {"name": "r²SCAN, with Löwdin's projections of the states", "program": "our DFT code", "known_error": "In our tests on 61 crystals, our DFT code and VASP agreed within 0.05 eV on a centre and 1 point on a share nine times in ten, but another choice of orbitals often changes a share by 10 to 60% of itself, and typically moves a centre by 0.1 eV, or by 0.3 for an early metal's d and 0.7 for a metal's p."}, "notes": ["Our DFT code projects the states on free atoms' orbitals, made orthogonal by Löwdin's method, and our own script averages over energy, so counts and shares are approximate.", "A shell's centre is the mean energy of the middle 80% of its filled states, over all its element's atoms, and its marks are the means around their 10% and 90% points. Its count includes its share of the bonds, so a formally empty shell has one too.", "What a shell has below the lowest energy that is counted, as in the 2s bands of N, O and F, is left out, so its count can be short.", "Energies are from the valence-band top, and states are counted down to −12 eV, or −17 for K 3p. A shell may have gaps between its marks, so its centre is a mean and needn't be a level. Weight in a distant band can pull a mark far out, and the centre too.", "The shares of the highest filled and the lowest empty state are means over any states that are degenerate with them. Those within 0.3 eV can differ, since a flatter band nearby can outweigh that state.", "The rest of the states lies in shells that aren't named, such as most elements' outer s, or in no orbital, as between the atoms. Most metals' empty p shells aren't projected on, so their neighbours' counts and shares take in part of that weight.", "The remaining notes are on the crystal's structure and ground state.", "r²SCAN can choose the wrong magnetic order, or give one to a crystal that really has none."], "caution": "The crystal's structure or ground state is in some doubt; see the notes after the results.", "values": {"filled_shells": {"K 3p": {"electrons_per_atom": 6.0, "centre_eV": -12.19, "lower_mark_eV": -12.2, "upper_mark_eV": -12.2}, "Ru 4d": {"electrons_per_atom": 5.6, "centre_eV": -4.14, "lower_mark_eV": -7.1, "upper_mark_eV": -0.3}, "F 2p": {"electrons_per_atom": 5.6, "centre_eV": -4.76, "lower_mark_eV": -6.6, "upper_mark_eV": -3.5}}, "shares_within_0.3_eV_of_the_valence_band_top_percent": {"Ru 4d": 71, "F 2p": 27, "the rest": 2}, "shares_within_0.3_eV_of_the_conduction_band_bottom_percent": {"Ru 4d": 75, "F 2p": 23, "the rest": 2}, "shares_of_the_highest_filled_state_percent": {"Ru 4d": 70, "F 2p": 28, "the rest": 1}, "shares_of_the_lowest_empty_state_percent": {"Ru 4d": 76, "F 2p": 21, "the rest": 3}, "other_spins_edge_below_the_valence_band_top_eV": 0.72, "other_spins_edge_above_the_conduction_band_bottom_eV": 1.91, "top_and_bottom_have_opposite_spins": false}, "structure": {"cell": {"a": 5.656, "c": 10.941}, "sites": [["K", "2b", 0, 0, 0], ["Na", "2c", "1/3", "2/3", 0.25], ["Ru", "2d", "2/3", "1/3", 0.25], ["F", "12i", 0.0487, 0.391, 0.6496]], "relaxed_in": "r²SCAN", "starting_structure": "a calculated one from the Alexandria database"}, "ground_state": {"method": "r²SCAN", "program": "our DFT code", "energy_above_hull_meV_per_atom": 21, "magnetic_order": "ferromagnetic", "kind_of_order_is_decided_in_this_method": false}, "notes_on_the_results": {"notes": ["The highest energy at which K 3p holds most of the states is −12.15 eV, and the next band begins 4.75 eV above that.", "The remaining notes are on the crystal's structure and ground state.", "The magnetic order is undecided, since the lowest states are too close to rank with confidence.", "A distortion to a lower symmetry strains the crystal by up to 0.8% and shifts atoms by up to 0.03 Å, which is averaged out in the structure that is given.", "Without a U, the gap in r²SCAN of a compound with moments on an open d shell can be several times too narrow.", "The ground state leaves out spin–orbit coupling, which is strong on Ru, and can change or remove the moments, and with them the order and any gap."]}, "run_times": {"this_property": ["Our DFT code, r²SCAN single point with density of states (18 atoms, 108 k-points, 605-point k-mesh for the density of states, spin-polarised): 68 s on 16 vCPUs (Intel Xeon)."]}}